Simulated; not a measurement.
{"formula": "Rb3MgPa3S8", "space_group": "R-3m", "property": "plasma frequency and Fermi velocity", "method": {"name": "r²SCAN+rVV10", "program": "The DFT code and BoltzTraP2 26.3.1", "known_error": "In our tests on 28 metals, its plasma frequencies missed the measured ones by 13% in the median and were mostly too high, most of all in the magnets Fe and FeSn, at 1.7 and 2.6 times the measured."}, "notes": ["BoltzTraP2 interpolated the bands from 165 irreducible k-points. The sums over the Fermi surface are at 300 K, without spin–orbit coupling. The plasma frequency is Drude's, unscreened. All electrons are taken to have one mean free path λ, which isn't calculated. Correlations that make electrons heavier are left out.", "In reality an actinide's 5f bands are much changed by spin–orbit coupling and by correlation, which are left out, so these figures are only a rough guide wherever those bands reach the Fermi level.", "These are the figures of the magnetic order that is given, and can change much with that order.", "The remaining notes are on the crystal's structure and ground state.", "Few compounds of Pa have been made, so a missing competing phase is likelier than usual.", "A partly filled 5f shell has several states in r²SCAN, and a calculation can end in one that is up to 0.1 eV per atom above the lowest, with another gap and another ranking of the magnetic orders.", "r²SCAN puts the filled 5f levels of protactinium too high and the empty ones too low, which can close a gap, and then makes its magnetic order unreliable.", "r²SCAN+rVV10 can give a metal moments that are too large, or that the real one lacks, and can choose the wrong order."], "caution": "The crystal's structure or ground state is in some doubt; see the notes after the results.", "values": {"plasma_frequency_eV": 0.81, "rms_fermi_velocity_1e5_m_per_s": 1.19, "resistivity_times_mean_free_path_1e-16_ohm_m2": 95.3, "lowest_plasma_frequency_eV": 0.31, "highest_plasma_frequency_eV": 0.97, "resistivity_times_mean_free_path_along_best_axis_1e-16_ohm_m2": 66.9, "resistivity_times_mean_free_path_along_worst_axis_1e-16_ohm_m2": 634, "spin_polarisation_of_current_percent": 100}, "structure": {"cell": {"a": 7.986, "c": 23.318}, "sites": [["Rb", "9d", 0.5, 0, 0.5], ["Mg", "3a", 0, 0, 0], ["Pa", "9e", 0.5, 0, 0], ["S", "6c", 0, 0, 0.2676], ["S", "18h", 0.1636, 0.8364, 0.0628]], "relaxed_in": "r²SCAN+rVV10", "starting_structure": "a calculated one from the Alexandria database"}, "ground_state": {"method": "r²SCAN+rVV10", "program": "dft", "energy_above_hull_meV_per_atom": 68, "magnetic_order": "ferromagnetic", "kind_of_order_is_decided_in_this_method": false}, "notes_on_the_results": {"notes": ["The plasma frequency is 0.97 eV in the ab plane and 0.31 along c, with a root mean square of 0.81.", "The resistivity times λ is 66.9 × 10⁻¹⁶ Ω m² in the ab plane and 634 along c, with a harmonic mean of 95.3.", "The mean plasma frequency is 0.81 eV for the majority spin and 0.00 eV for the minority spin, which add in squares. In these sums the two spins have 0.51 and 0.00 states per eV and atom. With one relaxation time, the current's spin polarisation is 100%, in favour of the majority spin.", "The remaining notes are on the crystal's structure and ground state.", "The ground state's moments on protactinium are the spins alone, without the orbital moments that spin–orbit coupling brings. The real moments on protactinium, and their order, may be quite different, or they may vanish.", "The magnetic order is undecided, since the lowest states are too close to rank with confidence.", "Spin–orbit coupling takes the ground state's density of states at the Fermi level from 0.50 to 0.63 per eV per atom."]}, "run_times": {"this_property": ["r²SCAN+rVV10 single point with band energies, 5 runs (15 atoms, 256 k-points, spin-polarised): from 22 s (bands at 28 k-points) to 89 s (bands at 320 k-points) on 16 vCPUs (Intel Xeon), summing to 5.4 min.", "BoltzTraP2, band interpolation and Boltzmann transport, 3 runs (15 atoms, 8 bands): from 3 s (28 irreducible k-points) to 3 s (165 irreducible k-points) on 4 vCPUs (AMD EPYC), summing to 9 s.", "Together these used 88 vCPU-minutes."]}}